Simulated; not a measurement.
{"formula": "FeGe", "space_group": "P6/mmm", "property": "relaxed structure and ground state", "method": {"name": "HSEsol", "program": "dft", "in_general": "The crystal is relaxed with density functional theory in a plane-wave PAW code, using HSEsol, a hybrid of PBEsol with a quarter of exact exchange at short range, with spin. DFT starts from a learned potential's guess (PET-MAD or PET-OMat) where that lies near the starting structure, and from the starting structure too where the guess goes far. A few collinear magnetic orders are tried wherever a moment survives, and the relaxation keeps the starting symmetry unless such an order lowers it. All this is at 0 K, for perfectly ordered crystals, without zero-point energy, spin–orbit coupling, a Hubbard U or long-range dispersion forces. Here r²SCAN relaxes each crystal first and searches its magnetic orders. HSEsol then relaxes it again on a coarser k-mesh, and its energy is corrected to the usual mesh by the change that r²SCAN shows between the two. In HSE06, where we tested it, that leaves an error of about 2 meV per atom in an insulator, and up to 20 in a metal. Where both functionals give a crystal no moments and a gap of over 0.15 eV, and r²SCAN shows that the coarser mesh displaces its structure, that is corrected in the same way.", "caveats": ["In a magnetic alloy or element, HSEsol has several states of the d orbitals, and one of lower symmetry may lie below this one. In our tests in HSE06 one did in four of eight such metals, by 0.04 to 0.21 eV per atom. Opposed spins can themselves lower the symmetry and reach such a state, so the difference between the two orders may be off by as much.", "HSEsol keeps HSE06's screening length, which HSE06's authors chose partly by its agreement with 13 solids' measured band gaps."]}, "notes": ["In a magnetic alloy or element, HSEsol has several states of the d orbitals, and one of lower symmetry may lie below this one. In our tests in HSE06 one did in four of eight such metals, by 0.04 to 0.21 eV per atom. Opposed spins can themselves lower the symmetry and reach such a state, so the difference between the two orders may be off by as much.", "HSEsol began from r²SCAN's result, and ran on a coarser k-mesh. Its energy is corrected to the usual mesh by the change that r²SCAN shows between the two, which in a metal leaves it uncertain by 5 to 20 meV per atom."], "values": {"volume_Å3_per_atom": 14.99, "density_g_per_cm3": 7.12, "formation_energy_eV_per_atom": -0.013, "band_gap_eV": 0.0, "magnetic_order": "ferromagnetic", "net_spin_moment_μB_per_formula_unit": 2.6, "largest_atomic_spin_moment_μB": 2.82}, "structure": {"cell": {"a": 5, "c": 4.153}, "sites": [["Fe", "3f", 0.5, 0, 0], ["Ge", "1a", 0, 0, 0], ["Ge", "2d", "1/3", "2/3", 0.5]], "relaxed_in": "HSEsol", "starting_structure": "a calculated one from the Materials Project", "before_relaxation": {"space_group": "P6/mmm", "cell": {"a": 4.998, "c": 4.116}, "sites": [["Fe", "3f", 0.5, 0, 0], ["Ge", "1a", 0, 0, 0], ["Ge", "2d", "1/3", "2/3", 0.5]]}}, "notes_on_the_results": {"notes": ["Relaxed FeGe: space group P6/mmm, 6 atoms in the primitive cell, 14.99 Å³ per atom, 7.12 g/cm³", "Neighbours: Fe has 4 Fe at 2.50 Å and 6 Ge (2 at 2.50 and 4 at 2.53 Å). Ge1 has 6 Fe at 2.50 Å. Ge2 has 6 Fe at 2.53 Å and 3 Ge at 2.89 Å.", "Formation energy: −0.013 eV per atom, from ferromagnetic bcc Fe (space group Im-3m) and Ge (space group Fd-3m).", "Magnetism: undecided, since HSEsol can't rank its best parallel and opposed orders. The results here are for the one that is ferromagnetic, with a net moment of 2.60 μB per formula unit (μ₀M = 1.010 T). The moments within atomic spheres, whose radii are about 0.4 of each atom's shortest bond and so grow with it, are Fe 2.82, Ge1 −0.15, Ge2 −0.06 μB. r²SCAN searched the magnetic orders from nine collinear starts, and its best with opposed spins was then relaxed in HSEsol too. In HSEsol that lies 36 meV per Fe above parallel spins, give or take 40 on these k-meshes, which is too little to rank them. In r²SCAN itself, the best order with opposed spins lies 0.7 meV per Fe below parallel spins.", "r²SCAN had relaxed the crystal to 14.67 Å³ per atom.", "Band gap (HSEsol): none, so it is a metal."]}, "run_times": {"this_calculation": ["r²SCAN single point, 15 runs: from 4 s (6 atoms, 441 k-points, light settings) to 26 s (12 atoms, 216 k-points, spin-polarised, light settings) on 4 vCPUs, summing to 3.0 min.", "r²SCAN single point, 4 runs (12 atoms, spin-polarised): from 7 s (600 k-points) to 11 s (240 k-points, light settings) on 16 vCPUs, summing to 36 s.", "r²SCAN relaxation, 3 runs (spin-polarised, 7 steps): from 10 s (6 atoms, 576 k-points) to 28 s (12 atoms, 256 k-points) on 16 vCPUs (AMD EPYC), summing to 53 s.", "r²SCAN relaxation, 2 runs (12 atoms, spin-polarised): 39 s (320 k-points, 6 steps) and 1.7 min (256 k-points, 7 steps) on 4 vCPUs (Intel Xeon).", "HSEsol single point, 6 runs (spin-polarised): from 85 s (6 atoms, 150 k-points) to 3.5 min (12 atoms, 75 k-points) on 16 vCPUs, summing to 14 min.", "HSEsol relaxation, 2 runs (spin-polarised, 4 steps): 4.5 min (12 atoms, 75 k-points) and 6.1 min (6 atoms, 150 k-points) on 16 vCPUs (AMD EPYC).", "Together these used 7.2 vCPU-hours."]}}